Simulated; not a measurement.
{"formula": "La4GaSiN", "space_group": "Cmcm", "property": "optical response and colour of a metal", "method": {"name": "r²SCAN", "program": "dft", "known_error": "In our tests on 21 metals, its reflectance near 633 nm missed the measured one by 4 percentage points in the median, but by 19 to 28 in copper, TiN and AuAl₂, and in an earlier test by 38 in VN."}, "notes": ["The spectrum is that of independent particles, without local fields or spin–orbit coupling. The free electrons' damping isn't calculated, but taken as 0.1 eV. The transitions between bands are smeared by 0.1 eV, and their lifetimes, which would smooth peaks and dips, are left out.", "A reflectance is a flat surface's at normal incidence, and the colour is that of its mirror reflection in daylight. They and ε are means over polarisations. The film is free-standing and has that mean ε, and the sunlight is AM1.5G. The sphere is far smaller than the wavelength, and a value for a range is a mean over photon energy.", "r²SCAN misplaces the f levels of La, so the transitions from or to them are unreliable.", "The lowest plasmon is taken as the first energy at which ε₁ rises through zero with an ε₂ under 2, or under 5 if that zero is sharp. The strongest peak of energy loss can lie far higher. Over 8 eV ε₁ often grazes zero, so the plasmon can be many eV wide, and another zero could have counted. Its energy hasn't been tested against measurement."], "values": {"unscreened_plasma_energy_of_free_electrons_eV": 1.78, "least_unscreened_plasma_energy_over_polarisations_eV": 1.71, "polarisation_of_plasmon_and_onset": "none, as they are those of the mean ε", "lowest_plasmon_eV": 11.65, "interband_onset_eV": null, "reflectance_percent": {"450 nm": 43, "550 nm": 46, "633 nm": 45, "650 nm": 45}, "permittivity_at_633_nm": {"ε1": 3.0, "ε2": 14}, "interband_ε2": {"0.5 eV": 30, "0.75 eV": 28, "1 eV": 27, "1.25 eV": 22, "1.5 eV": 18, "2 eV": 14, "3 eV": 10, "5 eV": 6.2}, "colour_CIELAB": {"L*": 73, "a*": -1, "b*": 2, "C*": 2}, "sunlight_absorbed_by_an_opaque_piece_percent": 51, "daylight_through_a_10_nm_film_percent": 32, "width_of_hyperbolic_range_eV": 0.0, "absorption_of_a_small_sphere_in_water_um2_per_um3": {"400 to 700 nm": 18, "700 to 1350 nm": 6.4}, "mean_interband_ε2_from_800_to_2500_nm": 25}, "structure": {"cell": {"a": 6.909, "b": 16.365, "c": 6.92}, "sites": [["La", "4c", 0, 0.069, 0.25], ["La", "4c", 0, 0.4221, 0.25], ["La", "8d", 0.25, 0.25, 0], ["Ga", "4c", 0, 0.6153, 0.25], ["Si", "4c", 0, 0.8862, 0.25], ["N", "4c", 0, 0.2709, 0.25]], "relaxed_in": "r²SCAN", "starting_structure": "a calculated one from the Alexandria database"}, "ground_state": {"method": "r²SCAN", "program": "dft", "energy_above_hull_meV_per_atom": 76, "magnetic_order": "none"}, "notes_on_the_results": {"notes": ["The free electrons' plasma energy is 1.78 eV (1.8 along a, 1.9 along b and 1.7 along c). The mean ε₁ first rises through zero at 0.36 eV, but with an ε₂ of 40 that is too damped to count as a plasmon. The lowest zero that is sharp, or has little loss, is the plasmon at 11.65 eV.", "The mean ε₂ of the transitions between bands is already over 1 at 0.3 eV, the lowest energy that is looked at, so no onset is given. A clear window, in which it stays under 1 just above the plasmon, is looked for only where the plasmon lies under 5 eV.", "At 633 nm, depending on the polarisation, it reflects 44% along a, 47% along b and 42% along c, a contrast of 5 points.", "The absorption of a small sphere of it in water has no strong, clear peak between 0.5 and 5 eV, but rises to 66 μm² per μm³ by 5 eV. The sphere's plasmon needs ε₁ near −3.5 and a small ε₂.", "From 4.72 eV to 6.10 eV, ε₁ is negative for one polarisation and positive for another, and that is the widest of several such stretches. But to count as hyperbolic it has to be larger in size than ε₂ in both, and no such range is 0.05 eV wide. Within that stretch it comes nearest at 5.04 eV, where ε is −1.0 + 6.4i along a, 0.99 + 5.4i along b and −0.60 + 6.5i along c."]}, "run_times": {"this_property": ["r²SCAN single point with independent-particle optics (14 atoms, 160 k-points, 80-point k-mesh for the optics, 270 bands, k·p interpolation between the k-points): 4.1 min on 4 vCPUs (Intel Xeon)."]}}